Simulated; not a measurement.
{"formula": "PbPdCl4", "space_group": "I-4m2", "property": "effective masses", "method": {"name": "r²SCAN+rVV10 without spin–orbit coupling or phonons, as the bare bands' conductivity masses, averaged over each edge's carriers at 300 K", "program": "The DFT code and BoltzTraP2 26.3.1", "known_error": "Without spin–orbit coupling, masses in compounds of Tl, Pb, Bi, Po or At can be far off, and in our tests on two lead chalcogenides were about four times the measured ones or more."}, "notes": ["A carrier's mass is the harmonic mean over directions.", "The distance to the next band is the least at one k-point, among the states within 0.1 eV of the edge.", "A density-of-states mass gives the effective density of states at 300 K, and can lie under the conductivity mass where a band isn't parabolic.", "Spin–orbit coupling on its heavy atoms can change the masses markedly.", "Coordinates of k are in the reciprocal axes of the conventional cell.", "The remaining notes are on the crystal's structure and ground state.", "In our tests on compounds of Rh, Ir, Pd, Pt or Au with oxygen or a halogen, the gap in r²SCAN+rVV10 was typically 30 to 50% narrower than HSE06's, which may itself be too wide."], "structure": {"cell": {"a": 6.789, "c": 7.168}, "sites": [["Pb", "2a", 0, 0, 0], ["Pd", "2c", 0, 0.5, 0.25], ["Cl", "8h", 0.2401, 0.7401, 0.25]], "relaxed_in": "r²SCAN+rVV10", "starting_structure": "a calculated one from the Alexandria database"}, "values": {"electron_mass_mₑ": 0.99, "electron_masses_by_direction_mₑ": {"in the ab plane": 0.68, "along c": 13}, "electron_density_of_states_mass_mₑ": 2.4, "effective_density_of_conduction_states_at_300_K_per_cm3": 9.1e+19, "conduction_bottom_at": "zone-boundary point k = (0.5, 0.5, 0.5)", "distance_to_the_next_conduction_band_eV": 1.81, "hole_mass_mₑ": 1.1, "hole_masses_by_direction_mₑ": {"in the ab plane": 1.4, "along c": 0.79}, "hole_density_of_states_mass_mₑ": 0.79, "effective_density_of_valence_states_at_300_K_per_cm3": 1.8e+19, "valence_top_at": "zone-boundary point k = (0, 0, 1)", "distance_to_the_next_valence_band_eV": 0.03}, "ground_state": {"method": "r²SCAN+rVV10", "program": "dft", "energy_above_hull_meV_per_atom": 69, "magnetic_order": "none"}, "run_times": {"this_property": ["r²SCAN+rVV10 single point with band energies, 2 runs (6 atoms, 4×4×4 k-mesh): 13 s (bands at 19 k-points) and 14 s (bands at 40 k-points) on 4 vCPUs (Intel Xeon).", "r²SCAN+rVV10 single point with band energies, 4 runs (6 atoms, 4×4×4 k-mesh): from 11 s (bands at 237 k-points) to 15 s (bands at 320 k-points) on 16 vCPUs (Intel Xeon), summing to 53 s.", "BoltzTraP2, band interpolation and Boltzmann transport (6 atoms, 4 bands, 479 irreducible k-points): 14 s on 4 vCPUs (AMD EPYC).", "Together these used 17 vCPU-minutes."]}}